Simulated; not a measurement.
{"formula": "La2Hf2O7", "space_group": "Cmc2_1", "property": "refractive index and optical absorption", "method": {"name": "r²SCAN by independent particles, moved to HSE06's gap, without excitons, local fields, phonons or spin–orbit coupling", "program": "dft", "known_error": "In our tests on 54 crystals with direct gaps over 1.2 eV, it missed the refractive index measured below the gap by 3% on average, while Abbe numbers were about a quarter too high, and absorption near the edge was often only half the measured."}, "notes": ["r²SCAN misplaces the f levels of La, so the transitions from or to them are unreliable.", "The remaining notes are on the crystal's structure and ground state.", "The gap in r²SCAN is typically 20 to 30% too narrow, by our tests."], "values": {"refractive_index_at_long_wavelengths": 2.0, "electronic_permittivity": 4.01, "refractive_index_at_589_nm": 2.04, "refractive_index_at_589_nm_by_polarisation": {"along a": 2.05, "along b": 2.03, "along c": 2.03}, "birefringence_at_long_wavelengths": 0.024, "birefringence_at_589_nm": 0.026, "abbe_number": 42, "onset_of_direct_absorption_at_1_per_μm_eV": 5.84, "onset_above_band_gap_eV": 0.16, "onset_of_direct_absorption_at_10_per_μm_eV": 6.24, "direct_absorption_at_589_nm_per_μm": 0, "efficiency_of_an_ideal_solar_cell_0.5_μm_thick_by_direct_absorption_percent": 0.0}, "structure": {"cell": {"a": 4.076, "b": 27.328, "c": 5.754}, "sites": [["La", "4a", 0, 0.0572, 0], ["La", "4a", 0, 0.215, 0.4316], ["Hf", "4a", 0, 0.3418, 0.4513], ["Hf", "4a", 0, 0.446, 0.9676], ["O", "4a", 0, 0.0426, 0.4453], ["O", "4a", 0, 0.1495, 0.9508], ["O", "4a", 0, 0.2842, 0.6791], ["O", "4a", 0, 0.2911, 0.1886], ["O", "4a", 0, 0.39, 0.7403], ["O", "4a", 0, 0.4104, 0.2729], ["O", "4a", 0, 0.4866, 0.6432]], "relaxed_in": "r²SCAN", "starting_structure": "a guess, made by putting other elements into another crystal's structure, and relaxing or resizing it with learned potentials"}, "ground_state": {"method": "r²SCAN", "program": "dft", "energy_above_hull_meV_per_atom": 64, "magnetic_order": "none"}, "notes_on_the_results": {"notes": ["Every transition is moved up by 1.15 eV, which makes the least direct gap 5.68 eV, as in HSE06. That is also its band gap.", "The transition across r²SCAN's least direct gap, at Γ, is weak: its Kane energy 2|p|²/m is 0.19 eV, as a mean over polarisations (0.56 along a, 0.00 along b and 0.00 along c). That is summed over the 2 transitions within about 0.03 eV of the lowest. The first transition at that point whose mean Kane energy is 1 eV or more lies 0.46 eV higher.", "Some polarisation reaches 1 per μm at 5.73 eV, and at 6.03 eV all of them do, a spread of 0.29 eV. By axis, it is first reached at 5.73 eV along a, 6.03 eV along b and 5.83 eV along c.", "Up to 13 eV, the mean ε₂, smoothed, has peaks of 5.8 at 8.5 eV and 4.1 at 11.9 eV.", "The onsets share the error of HSE06's gap. In our tests on crystals other than halides to which it gave 4 to 6 eV, HSE06 missed 14 measured band gaps by 0.4 eV on average, nearly always too narrow, and 28 edges of absorption by as much, either way.", "The remaining notes are on the crystal's structure and ground state.", "The crystal lies 64 meV per atom above another structure of this formula, one from the Materials Project in space group Fd-3m."]}, "run_times": {"this_property": ["HSE06 single point with band energies (22 atoms, 36 k-points, bands at 5 k-points): 70 s on 16 vCPUs (AMD EPYC).", "r²SCAN single point with independent-particle optics, 2 runs (22 atoms, 80 k-points): 99 s (1 k-point for the optics, 111 empty bands) and 20 min (136 empty bands) on 4 vCPUs (AMD EPYC).", "Together these used 1.8 vCPU-hours."]}}